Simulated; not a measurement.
{"series": "Core levels after adsorption of Ta(NMe2)5 on hydroxylated SiO₂", "what_changes": "its form and face", "about": "These values are gathered from the members' own records, and the series may have further members that aren't given here. A pair of members is compared in the methods that have both. The methods disagree on it if two put it in opposite orders, each by more than any stated margin, and it's otherwise too close to tell if one is within that margin. Signs are counted likewise. A percentage is null where the mean size is within the margin. Agreement between methods doesn't show that they're right.", "quantities": [{"quantity": "Ta 4f7/2 binding energy from the clean face's vacuum level, in eV", "methods_and_checks": ["Plane-wave PAW DFT in VASP 6.6.1, as the difference of total energies with and without a core hole, corrected on a surface for the hole's periodic images. Each functional takes the same structure, which r²SCAN+rVV10 in our DFT code relaxed, mostly from a learned potential's proposal. Each element's binding energies are tied to one measured line, so the functionals' agreement on their size shows little, and it's their changes between members that test them. The runs have a frozen core, and on our test molecules r²SCAN's 2p shifts of Al, Si, P and S were on average 6 to 7% larger than all-electron PySCF's, by up to 0.6 eV, and some metals' were off by as large a share or more. A small shift whose initial- and final-state parts nearly cancel can be off by a larger one. A member with unlike atoms of an element gives the sort that its note names. Unless the quantity names an element, that atom can be of another element from one member to the next, as the one that binds comes first. Outside metals each face has its own zero, its vacuum level, so a change of binding energy between faces includes that of their potentials, and spectra wouldn't show it as it stands. Members can differ in their site and coverage, and their own records have the known errors."], "members": [{"member": "α-cristobalite SiO₂(101) with 4.9 single silanols per nm²", "note": "4f7/2 of Ta in Ta(NMe2)5 (which has no bond to the surface), bonded to 5 N; its sort is unchecked against measurements", "r²SCAN": 29.42, "HSE06": 29.39, "PBEsol": 28.91}, {"member": "amorphous SiO₂ with 4.1 OH per nm²", "note": "4f7/2 of Ta in Ta(NMe2)5 (which has no bond to the surface), bonded to 5 N; its sort is unchecked against measurements", "r²SCAN": 29.46, "HSE06": 29.4, "PBEsol": 28.94}], "agreement": {"margin": 0.1, "all methods": {"on_each_member's_sign": {"agree": 2, "disagree": 0}, "on_each_pair's_order": {"agree": 0, "disagree": 0, "too_close_to_tell": 1}}, "HSE06 against r²SCAN": {"on_each_member's_sign": {"agree": 2, "disagree": 0}, "on_each_pair's_order": {"agree": 0, "disagree": 0, "too_close_to_tell": 1}, "mean_difference": -0.045, "mean_absolute_difference_as_percent_of_the_mean_size": 0.2, "mean_absolute_difference_in_changes_between_members_as_percent_of_their_mean_size": null}, "PBEsol against r²SCAN": {"on_each_member's_sign": {"agree": 2, "disagree": 0}, "on_each_pair's_order": {"agree": 0, "disagree": 0, "too_close_to_tell": 1}, "mean_difference": -0.515, "mean_absolute_difference_as_percent_of_the_mean_size": 1.7, "mean_absolute_difference_in_changes_between_members_as_percent_of_their_mean_size": null}}}, {"quantity": "shift from free Ta(NMe2)5's Ta bonded to 5 N, in eV", "methods_and_checks": ["Plane-wave PAW DFT in VASP 6.6.1, as the difference of total energies with and without a core hole, corrected on a surface for the hole's periodic images. Each functional takes the same structure, which r²SCAN+rVV10 in our DFT code relaxed, mostly from a learned potential's proposal. Each element's binding energies are tied to one measured line, so the functionals' agreement on their size shows little, and it's their changes between members that test them. The runs have a frozen core, and on our test molecules r²SCAN's 2p shifts of Al, Si, P and S were on average 6 to 7% larger than all-electron PySCF's, by up to 0.6 eV, and some metals' were off by as large a share or more. A small shift whose initial- and final-state parts nearly cancel can be off by a larger one. A member with unlike atoms of an element gives the sort that its note names. Unless the quantity names an element, that atom can be of another element from one member to the next, as the one that binds comes first. Outside metals each face has its own zero, its vacuum level, so a change of binding energy between faces includes that of their potentials, and spectra wouldn't show it as it stands. Members can differ in their site and coverage, and their own records have the known errors."], "members": [{"member": "α-cristobalite SiO₂(101) with 4.9 single silanols per nm²", "note": "4f7/2 of Ta in Ta(NMe2)5 (which has no bond to the surface), bonded to 5 N; counted from free Ta(NMe2)5's Ta bonded to 5 N; its sort is unchecked against measurements", "r²SCAN": 0.05, "HSE06": 0.05, "PBEsol": 0.01}, {"member": "amorphous SiO₂ with 4.1 OH per nm²", "note": "4f7/2 of Ta in Ta(NMe2)5 (which has no bond to the surface), bonded to 5 N; counted from free Ta(NMe2)5's Ta bonded to 5 N; its sort is unchecked against measurements", "r²SCAN": 0.08, "HSE06": 0.06, "PBEsol": 0.04}], "agreement": {"margin": 0.1, "all methods": {"on_each_member's_sign": {"agree": 0, "disagree": 0, "too_close_to_tell": 2}, "on_each_pair's_order": {"agree": 0, "disagree": 0, "too_close_to_tell": 1}}, "HSE06 against r²SCAN": {"on_each_member's_sign": {"agree": 0, "disagree": 0, "too_close_to_tell": 2}, "on_each_pair's_order": {"agree": 0, "disagree": 0, "too_close_to_tell": 1}, "mean_difference": -0.01, "mean_absolute_difference_as_percent_of_the_mean_size": null, "mean_absolute_difference_in_changes_between_members_as_percent_of_their_mean_size": null}, "PBEsol against r²SCAN": {"on_each_member's_sign": {"agree": 0, "disagree": 0, "too_close_to_tell": 2}, "on_each_pair's_order": {"agree": 0, "disagree": 0, "too_close_to_tell": 1}, "mean_difference": -0.04, "mean_absolute_difference_as_percent_of_the_mean_size": null, "mean_absolute_difference_in_changes_between_members_as_percent_of_their_mean_size": null}}}, {"quantity": "N 1s binding energy from the clean face's vacuum level, in eV", "methods_and_checks": ["Plane-wave PAW DFT in VASP 6.6.1, as the difference of total energies with and without a core hole, corrected on a surface for the hole's periodic images. Each functional takes the same structure, which r²SCAN+rVV10 in our DFT code relaxed, mostly from a learned potential's proposal. Each element's binding energies are tied to one measured line, so the functionals' agreement on their size shows little, and it's their changes between members that test them. The runs have a frozen core, and on our test molecules r²SCAN's 2p shifts of Al, Si, P and S were on average 6 to 7% larger than all-electron PySCF's, by up to 0.6 eV, and some metals' were off by as large a share or more. A small shift whose initial- and final-state parts nearly cancel can be off by a larger one. A member with unlike atoms of an element gives the sort that its note names. Unless the quantity names an element, that atom can be of another element from one member to the next, as the one that binds comes first. Outside metals each face has its own zero, its vacuum level, so a change of binding energy between faces includes that of their potentials, and spectra wouldn't show it as it stands. Members can differ in their site and coverage, and their own records have the known errors."], "members": [{"member": "α-cristobalite SiO₂(101) with 4.9 single silanols per nm²", "note": "1s of N in Ta(NMe2)5 (which has no bond to the surface), bonded to 2 C and Ta; its sort is unchecked against measurements", "r²SCAN": 402.88, "HSE06": 402.92, "PBEsol": 403.02}, {"member": "amorphous SiO₂ with 4.1 OH per nm²", "note": "1s of N in Ta(NMe2)5 (which has no bond to the surface), bonded to 2 C and Ta; the mean of 4 at 402.75 and 1 at 403.70 in r²SCAN; its sort is unchecked against measurements", "r²SCAN": 402.94, "HSE06": 402.98, "PBEsol": 403.07}], "agreement": {"margin": 0.1, "all methods": {"on_each_member's_sign": {"agree": 2, "disagree": 0}, "on_each_pair's_order": {"agree": 0, "disagree": 0, "too_close_to_tell": 1}}, "HSE06 against r²SCAN": {"on_each_member's_sign": {"agree": 2, "disagree": 0}, "on_each_pair's_order": {"agree": 0, "disagree": 0, "too_close_to_tell": 1}, "mean_difference": 0.04, "mean_absolute_difference_as_percent_of_the_mean_size": 0.0, "mean_absolute_difference_in_changes_between_members_as_percent_of_their_mean_size": null}, "PBEsol against r²SCAN": {"on_each_member's_sign": {"agree": 2, "disagree": 0}, "on_each_pair's_order": {"agree": 0, "disagree": 0, "too_close_to_tell": 1}, "mean_difference": 0.135, "mean_absolute_difference_as_percent_of_the_mean_size": 0.0, "mean_absolute_difference_in_changes_between_members_as_percent_of_their_mean_size": null}}}, {"quantity": "shift from free Ta(NMe2)5's N bonded to 2 C and Ta, in eV", "methods_and_checks": ["Plane-wave PAW DFT in VASP 6.6.1, as the difference of total energies with and without a core hole, corrected on a surface for the hole's periodic images. Each functional takes the same structure, which r²SCAN+rVV10 in our DFT code relaxed, mostly from a learned potential's proposal. Each element's binding energies are tied to one measured line, so the functionals' agreement on their size shows little, and it's their changes between members that test them. The runs have a frozen core, and on our test molecules r²SCAN's 2p shifts of Al, Si, P and S were on average 6 to 7% larger than all-electron PySCF's, by up to 0.6 eV, and some metals' were off by as large a share or more. A small shift whose initial- and final-state parts nearly cancel can be off by a larger one. A member with unlike atoms of an element gives the sort that its note names. Unless the quantity names an element, that atom can be of another element from one member to the next, as the one that binds comes first. Outside metals each face has its own zero, its vacuum level, so a change of binding energy between faces includes that of their potentials, and spectra wouldn't show it as it stands. Members can differ in their site and coverage, and their own records have the known errors."], "members": [{"member": "α-cristobalite SiO₂(101) with 4.9 single silanols per nm²", "note": "1s of N in Ta(NMe2)5 (which has no bond to the surface), bonded to 2 C and Ta; counted from free Ta(NMe2)5's N bonded to 2 C and Ta (the mean of 5 such atoms, at 402.88 eV in r²SCAN, which lie from 402.74 to 403.32); its sort is unchecked against measurements", "r²SCAN": 0.0, "HSE06": -0.02, "PBEsol": -0.03}, {"member": "amorphous SiO₂ with 4.1 OH per nm²", "note": "1s of N in Ta(NMe2)5 (which has no bond to the surface), bonded to 2 C and Ta; the mean of 4 at -0.03 and 1 at 0.38 in r²SCAN; counted from free Ta(NMe2)5's N bonded to 2 C and Ta (the mean of 4 such atoms, at 402.77 eV in r²SCAN, which lie from 402.74 to 402.81) and free Ta(NMe2)5's N bonded to 2 C and Ta (the one at 403.32 eV in r²SCAN, 1.45, 1.45 and 1.98 Å from its heavy neighbours); its sort is unchecked against measurements", "r²SCAN": 0.06, "HSE06": 0.03, "PBEsol": 0.02}], "agreement": {"margin": 0.1, "all methods": {"on_each_member's_sign": {"agree": 0, "disagree": 0, "too_close_to_tell": 2}, "on_each_pair's_order": {"agree": 0, "disagree": 0, "too_close_to_tell": 1}}, "HSE06 against r²SCAN": {"on_each_member's_sign": {"agree": 0, "disagree": 0, "too_close_to_tell": 2}, "on_each_pair's_order": {"agree": 0, "disagree": 0, "too_close_to_tell": 1}, "mean_difference": -0.025, "mean_absolute_difference_as_percent_of_the_mean_size": null, "mean_absolute_difference_in_changes_between_members_as_percent_of_their_mean_size": null}, "PBEsol against r²SCAN": {"on_each_member's_sign": {"agree": 0, "disagree": 0, "too_close_to_tell": 2}, "on_each_pair's_order": {"agree": 0, "disagree": 0, "too_close_to_tell": 1}, "mean_difference": -0.035, "mean_absolute_difference_as_percent_of_the_mean_size": null, "mean_absolute_difference_in_changes_between_members_as_percent_of_their_mean_size": null}}}, {"quantity": "C 1s binding energy from the clean face's vacuum level, in eV", "methods_and_checks": ["Plane-wave PAW DFT in VASP 6.6.1, as the difference of total energies with and without a core hole, corrected on a surface for the hole's periodic images. Each functional takes the same structure, which r²SCAN+rVV10 in our DFT code relaxed, mostly from a learned potential's proposal. Each element's binding energies are tied to one measured line, so the functionals' agreement on their size shows little, and it's their changes between members that test them. The runs have a frozen core, and on our test molecules r²SCAN's 2p shifts of Al, Si, P and S were on average 6 to 7% larger than all-electron PySCF's, by up to 0.6 eV, and some metals' were off by as large a share or more. A small shift whose initial- and final-state parts nearly cancel can be off by a larger one. A member with unlike atoms of an element gives the sort that its note names. Unless the quantity names an element, that atom can be of another element from one member to the next, as the one that binds comes first. Outside metals each face has its own zero, its vacuum level, so a change of binding energy between faces includes that of their potentials, and spectra wouldn't show it as it stands. Members can differ in their site and coverage, and their own records have the known errors."], "members": [{"member": "α-cristobalite SiO₂(101) with 4.9 single silanols per nm²", "note": "1s of C in Ta(NMe2)5 (which has no bond to the surface), bonded to 3 H and N; its sort is unchecked against measurements", "r²SCAN": 290.52, "HSE06": 290.54, "PBEsol": 290.48}, {"member": "amorphous SiO₂ with 4.1 OH per nm²", "note": "1s of C in Ta(NMe2)5 (which has no bond to the surface), bonded to 3 H and N; its sort is unchecked against measurements", "r²SCAN": 290.55, "HSE06": 290.56, "PBEsol": 290.49}], "agreement": {"margin": 0.1, "all methods": {"on_each_member's_sign": {"agree": 2, "disagree": 0}, "on_each_pair's_order": {"agree": 0, "disagree": 0, "too_close_to_tell": 1}}, "HSE06 against r²SCAN": {"on_each_member's_sign": {"agree": 2, "disagree": 0}, "on_each_pair's_order": {"agree": 0, "disagree": 0, "too_close_to_tell": 1}, "mean_difference": 0.015, "mean_absolute_difference_as_percent_of_the_mean_size": 0.0, "mean_absolute_difference_in_changes_between_members_as_percent_of_their_mean_size": null}, "PBEsol against r²SCAN": {"on_each_member's_sign": {"agree": 2, "disagree": 0}, "on_each_pair's_order": {"agree": 0, "disagree": 0, "too_close_to_tell": 1}, "mean_difference": -0.05, "mean_absolute_difference_as_percent_of_the_mean_size": 0.0, "mean_absolute_difference_in_changes_between_members_as_percent_of_their_mean_size": null}}}, {"quantity": "shift from free Ta(NMe2)5's C bonded to 3 H and N, in eV", "methods_and_checks": ["Plane-wave PAW DFT in VASP 6.6.1, as the difference of total energies with and without a core hole, corrected on a surface for the hole's periodic images. Each functional takes the same structure, which r²SCAN+rVV10 in our DFT code relaxed, mostly from a learned potential's proposal. Each element's binding energies are tied to one measured line, so the functionals' agreement on their size shows little, and it's their changes between members that test them. The runs have a frozen core, and on our test molecules r²SCAN's 2p shifts of Al, Si, P and S were on average 6 to 7% larger than all-electron PySCF's, by up to 0.6 eV, and some metals' were off by as large a share or more. A small shift whose initial- and final-state parts nearly cancel can be off by a larger one. A member with unlike atoms of an element gives the sort that its note names. Unless the quantity names an element, that atom can be of another element from one member to the next, as the one that binds comes first. Outside metals each face has its own zero, its vacuum level, so a change of binding energy between faces includes that of their potentials, and spectra wouldn't show it as it stands. Members can differ in their site and coverage, and their own records have the known errors."], "members": [{"member": "α-cristobalite SiO₂(101) with 4.9 single silanols per nm²", "note": "1s of C in Ta(NMe2)5 (which has no bond to the surface), bonded to 3 H and N; counted from free Ta(NMe2)5's C bonded to 3 H and N; its sort is unchecked against measurements", "r²SCAN": -0.15, "HSE06": -0.15, "PBEsol": -0.17}, {"member": "amorphous SiO₂ with 4.1 OH per nm²", "note": "1s of C in Ta(NMe2)5 (which has no bond to the surface), bonded to 3 H and N; counted from free Ta(NMe2)5's C bonded to 3 H and N; its sort is unchecked against measurements. Of its like atoms that share a line, only the one with the hole gives the shift. They differ in the gas, so a step to another member can include a change of atom.", "r²SCAN": -0.05, "HSE06": -0.05, "PBEsol": -0.08}], "agreement": {"margin": 0.1, "all methods": {"on_each_member's_sign": {"agree": 1, "disagree": 0, "too_close_to_tell": 1}, "on_each_pair's_order": {"agree": 0, "disagree": 0, "too_close_to_tell": 1}}, "HSE06 against r²SCAN": {"on_each_member's_sign": {"agree": 1, "disagree": 0, "too_close_to_tell": 1}, "on_each_pair's_order": {"agree": 0, "disagree": 0, "too_close_to_tell": 1}, "mean_difference": 0.0, "mean_absolute_difference_as_percent_of_the_mean_size": null, "mean_absolute_difference_in_changes_between_members_as_percent_of_their_mean_size": null}, "PBEsol against r²SCAN": {"on_each_member's_sign": {"agree": 1, "disagree": 0, "too_close_to_tell": 1}, "on_each_pair's_order": {"agree": 0, "disagree": 0, "too_close_to_tell": 1}, "mean_difference": -0.025, "mean_absolute_difference_as_percent_of_the_mean_size": null, "mean_absolute_difference_in_changes_between_members_as_percent_of_their_mean_size": null}}}]}